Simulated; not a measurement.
{"material": "amorphous SiO₂/largely crystalline HfO₂ with an oxide layer of 75% La and 25% Ga", "family": "dipole layers between amorphous silica and largely crystalline hafnia", "design": {"dopant": "La", "codopant": "Ga", "share": 25}, "added_cations_1e14_per_cm2": {"Ga": 1.81, "La": 5.44}, "method": "Learned potentials made this structure. NEP89 quenched the two films, and PET-MAD relaxed them, and then, with every mass set to 25 u, melted the middle of the stack at 5000 K, held it at 3200 K for 4.5 ps, cooled it to 1400 K in 9 ps and then to 100 K, and relaxed it. r²SCAN at 500 eV (PAW, Γ point, dipole correction) then relaxed it for up to 12 steps, towards 0.12 eV/Å. Atoms tagged 0 stayed where the potentials put them, and those tagged 2 moved as one body. The undoped stacks' and crystalline oxides' values were calculated beforehand in the DFT code, with the same PAW files. A threshold shift is the vacuum step of a blank, which is the same stack with a layer of HfO₂, less this stack's.", "check_against_measurements": "This method missed its check: for six elements, differences between mean shifts were 0.32 V off, where 0.25 was allowed and predicting no change gives 0.44. That supports a large change's direction, and not its size. The other quantities are unchecked. No measured shift was compared for Ga.", "limits": "There is no silicon channel, gate metal or fixed charge, and the layer was put at the interface by hand. The potentials have no explicit long-range electrostatics. PET-MAD's energies favour large dipoles more than r²SCAN's do, so it probably exaggerates differences between layers. The slab's free faces can set its gap. The melt's height is fixed by an assumed volume for each oxide, which the added thickness mostly repeats.", "note": "This is one small glass. Its step scatters from glass to glass by 0.6 to 1.2 V, depending on the layer, so only the mean of many is a prediction. A state's shares are as the DFT code divides it among the atoms, and another division would give other shares.", "zero_of_the_shifts": "The blank only adds HfO₂ to HfO₂, which should shift nothing, yet its vacuum step lies 0.26 ± 0.05 V from that of the stack with no layer, for an unknown cause. So the zero of these shifts is unsure by about that much, and those from the blank were mostly more negative than the measured ones.", "threshold_shift_of_all_cells_V": {"mean": -0.557, "standard_error": 0.062, "cells": 128, "mean_from_the_stack_with_no_layer": -0.292}, "r2SCAN": {"vacuum_step_hafnia_less_silica_eV": -0.991, "slab_gap_eV": 4.158, "highest_filled_state_shares": {"Si": 0.01, "O": 0.93, "Hf": 0.01, "La": 0.03, "Ga": 0.02}, "lowest_empty_state_shares": {"Si": 0.0, "O": 0.42, "Hf": 0.55, "La": 0.03, "Ga": 0.0}, "threshold_shift_V": -0.257, "largest_force_left_eV_per_angstrom": 0.039, "dopants": {"Ga": {"effective_coordination_number": 3.87, "oxygen_bond_angstrom": 1.848, "share_of_its_oxygens_on_Si": 0.5, "share_of_its_oxygens_on_Hf": 0.38}, "La": {"effective_coordination_number": 5.1, "oxygen_bond_angstrom": 2.415, "share_of_its_oxygens_on_Si": 0.6, "share_of_its_oxygens_on_Hf": 0.32}}, "Si_O_Si_bridges": 43, "oxygens_on_one_Si": 11, "O_O_bonds": 0}, "structure_from_the_learned_potentials": {"cell_angstrom": [10.5, 10.5, 29.0], "elements": "Si O O O O O O Si O Si O O Si O Si Si O O O O O O O Si O Si Si Si O Si O O Si O Si O O O Si Si O O O O O O Si Si O O O O O O Si Si O O O O O Si Si O O O O Si O Si O Si Hf O O Hf O O Hf Hf Hf O O Hf O O Hf O O O O O O Hf Hf O O Hf O O O O O O O O Hf O O Hf O O Hf Hf O O Hf O O O O O O Hf O Hf O O O Hf O O O Hf Hf Hf Hf O O O O O Hf Hf O O O La O O O La O Ga Ga La O O La O La La O O", "tags": "11101010101011101001100101010110001111101001011000011100110100110100000121111222111222112121221211121112111222122122121122212111121221212121222211111111111111111111", "positions_angstrom": [[5.148, 6.635, 13.045], [2.932, 2.104, 12.519], [2.189, 5.496, 13.698], [4.388, 4.452, 6.068], [3.695, 8.747, 10.873], [7.135, 4.186, 6.001], [5.19, 2.728, 11.414], [8.097, 5.47, 6.377], [3.046, 4.186, 10.941], [2.338, 1.19, 5.813], [6.54, 1.233, 9.787], [5.652, 2.505, 7.446], [7.456, 6.536, 11.411], [8.444, 5.541, 10.596], [8.956, 2.241, 12.6], [0.326, 8.301, 8.438], [9.932, 5.595, 14.936], [5.387, 7.601, 8.046], [7.51, 8.94, 6.979], [7.417, 1.7, 12.272], [0.09, 8.024, 15.089], [2.685, 3.723, 7.781], [7.8, 0.941, 7.57], [0.317, 3.702, 10.562], [9.202, 10.196, 5.424], [6.121, 1.424, 11.331], [0.176, 9.542, 5.755], [2.497, 5.3, 12.026], [9.549, 5.746, 5.676], [3.567, 2.668, 11.163], [0.043, 4.909, 9.486], [5.148, 8.707, 5.784], [6.307, 1.23, 8.218], [0.181, 9.492, 7.37], [2.804, 7.593, 10.186], [8.465, 7.547, 12.148], [9.577, 7.583, 9.329], [3.245, 9.662, 13.393], [5.343, 6.296, 9.018], [5.132, 10.328, 6.04], [8.736, 3.496, 13.668], [1.743, 5.409, 5.84], [5.978, 4.854, 8.282], [0.861, 4.564, 11.885], [0.517, 6.892, 7.648], [3.404, 1.938, 9.662], [4.308, 9.401, 12.228], [0.481, 6.482, 6.074], [0.49, 7.967, 5.288], [2.345, 2.781, 5.355], [3.814, 0.568, 5.495], [5.326, 8.244, 12.892], [3.742, 6.478, 9.427], [9.632, 2.786, 11.232], [2.765, 4.144, 6.21], [6.256, 7.944, 6.716], [4.052, 5.979, 12.149], [10.212, 6.465, 17.545], [8.501, 5.274, 7.952], [5.312, 0.117, 11.843], [6.557, 0.323, 5.378], [7.849, 10.387, 6.308], [9.853, 6.895, 16.003], [1.67, 8.441, 9.335], [1.267, 0.123, 5.183], [1.026, 2.622, 9.559], [5.297, 0.058, 7.666], [2.272, 2.344, 8.526], [1.971, 1.234, 7.396], [5.749, 4.013, 6.892], [7.004, 6.656, 6.097], [9.299, 5.901, 9.236], [9.941, 2.163, 23.382], [7.01, 9.124, 18.142], [7.076, 3.813, 20.126], [0.598, 5.742, 19.654], [9.827, 4.185, 19.533], [3.543, 3.911, 23.808], [2.1, 7.41, 22.286], [4.691, 5.66, 23.374], [2.98, 3.745, 18.248], [1.694, 9.195, 18.193], [8.259, 7.231, 16.229], [9.939, 5.662, 23.39], [5.941, 5.661, 21.79], [5.983, 0.41, 23.756], [0.436, 2.146, 19.718], [1.813, 3.852, 20.136], [8.791, 7.413, 23.817], [3.238, 4.231, 16.282], [8.794, 0.419, 23.816], [1.809, 0.449, 20.104], [8.792, 3.91, 23.812], [4.689, 9.157, 23.38], [0.376, 9.149, 19.731], [0.69, 9.155, 21.805], [4.26, 9.229, 17.959], [8.273, 3.67, 18.34], [5.783, 3.466, 15.035], [0.734, 3.913, 23.755], [7.083, 7.424, 20.121], [4.632, 7.186, 19.39], [9.544, 9.148, 18.155], [3.218, 9.159, 21.992], [1.846, 7.486, 20.145], [9.508, 2.072, 18.294], [2.931, 7.579, 18.292], [8.47, 2.163, 21.993], [0.734, 0.412, 23.755], [7.356, 7.412, 22.283], [6.966, 2.064, 18.082], [3.542, 7.41, 23.807], [9.941, 9.161, 23.392], [5.921, 5.634, 19.724], [8.469, 9.164, 22.006], [3.215, 5.66, 21.991], [8.388, 0.339, 18.412], [0.697, 2.161, 21.799], [4.513, 0.363, 19.845], [1.701, 2.152, 18.149], [0.689, 5.665, 21.803], [3.221, 2.159, 21.998], [5.983, 3.917, 23.755], [5.628, 2.089, 19.605], [3.543, 0.408, 23.811], [5.658, 9.154, 19.606], [5.269, 0.639, 15.038], [4.617, 4.114, 19.435], [8.558, 3.73, 16.334], [7.357, 0.413, 22.288], [2.18, 5.654, 18.357], [8.468, 5.663, 22.002], [5.982, 7.407, 23.751], [8.357, 7.501, 18.361], [7.354, 3.913, 22.283], [2.995, 0.427, 18.308], [4.689, 2.16, 23.387], [7.024, 0.397, 20.092], [5.943, 2.167, 21.804], [7.242, 5.583, 18.158], [0.733, 7.412, 23.764], [5.944, 9.156, 21.798], [2.105, 3.91, 22.282], [2.106, 0.409, 22.284], [6.25, 6.735, 10.313], [4.91, 6.364, 14.639], [6.608, 5.922, 12.719], [4.319, 9.18, 15.445], [1.895, 6.753, 11.289], [9.553, 1.057, 13.512], [9.78, 0.361, 19.998], [3.491, 2.222, 14.788], [3.006, 7.244, 16.309], [3.182, 5.747, 15.268], [10.007, 3.692, 15.095], [7.082, 5.196, 15.131], [0.834, 2.53, 15.243], [2.688, 0.33, 16.21], [10.49, 6.854, 12.929], [9.774, 7.317, 19.903], [7.208, 1.652, 15.122], [0.262, 0.206, 15.37], [8.717, 0.433, 16.371], [4.236, 2.077, 18.036]]}, "structure_after_r2SCAN": {"cell_angstrom": [10.5, 10.5, 29.0], "elements": "Si O O O O O O Si O Si O O Si O Si Si O O O O O O O Si O Si Si Si O Si O O Si O Si O O O Si Si O O O O O O Si Si O O O O O O Si Si O O O O O Si Si O O O O Si O Si O Si Hf O O Hf O O Hf Hf Hf O O Hf O O Hf O O O O O O Hf Hf O O Hf O O O O O O O O Hf O O Hf O O Hf Hf O O Hf O O O O O O Hf O Hf O O O Hf O O O Hf Hf Hf Hf O O O O O Hf Hf O O O La O O O La O Ga Ga La O O La O La La O O", "tags": "11101010101011101001100101010110001111101001011000011100110100110100000121111222111222112121221211121112111222122122121122212111121221212121222211111111111111111111", "positions_angstrom": [[5.086, 6.533, 12.952], [2.834, 1.949, 12.405], [2.098, 5.383, 13.554], [4.388, 4.452, 6.068], [3.738, 8.6, 10.74], [7.135, 4.186, 6.001], [5.147, 2.623, 11.441], [8.097, 5.47, 6.377], [3.024, 4.085, 10.885], [2.338, 1.19, 5.813], [6.536, 1.212, 9.771], [5.652, 2.505, 7.446], [7.392, 6.54, 11.362], [8.468, 5.574, 10.61], [8.939, 2.049, 12.409], [0.326, 8.301, 8.438], [9.798, 5.423, 14.679], [5.387, 7.601, 8.046], [7.51, 8.94, 6.979], [7.385, 1.481, 12.202], [-0.052, 7.854, 14.87], [2.685, 3.723, 7.781], [7.8, 0.941, 7.57], [0.233, 3.631, 10.468], [9.202, 10.196, 5.424], [6.061, 1.313, 11.295], [0.176, 9.542, 5.755], [2.422, 5.206, 11.918], [9.549, 5.746, 5.676], [3.532, 2.571, 11.123], [0.014, 4.867, 9.416], [5.148, 8.707, 5.784], [6.307, 1.23, 8.218], [0.181, 9.492, 7.37], [2.781, 7.491, 10.087], [8.323, 7.613, 12.087], [9.588, 7.582, 9.336], [3.12, 9.5, 13.21], [5.31, 6.27, 8.974], [5.132, 10.328, 6.04], [8.674, 3.25, 13.507], [1.743, 5.409, 5.84], [5.978, 4.854, 8.282], [0.793, 4.454, 11.781], [0.517, 6.892, 7.648], [3.412, 1.883, 9.61], [4.251, 9.276, 12.11], [0.481, 6.482, 6.074], [0.49, 7.967, 5.288], [2.345, 2.781, 5.355], [3.814, 0.568, 5.495], [5.267, 8.147, 12.834], [3.694, 6.376, 9.302], [9.506, 2.71, 11.041], [2.765, 4.144, 6.21], [6.256, 7.944, 6.716], [3.98, 5.922, 12.04], [10.051, 6.236, 17.286], [8.501, 5.274, 7.952], [5.243, -0.001, 11.737], [6.557, 0.323, 5.378], [7.849, 10.387, 6.308], [9.711, 6.702, 15.752], [1.687, 8.428, 9.29], [1.267, 0.123, 5.183], [0.996, 2.57, 9.504], [5.297, 0.058, 7.666], [2.272, 2.344, 8.526], [1.971, 1.234, 7.396], [5.749, 4.013, 6.892], [7.004, 6.656, 6.097], [9.302, 5.902, 9.224], [9.681, 1.886, 23.074], [6.776, 8.851, 17.835], [6.843, 3.546, 19.825], [0.353, 5.486, 19.347], [9.605, 3.918, 19.254], [3.283, 3.635, 23.501], [1.84, 7.134, 21.979], [4.431, 5.383, 23.067], [2.761, 3.496, 18.0], [1.462, 8.955, 17.903], [8.11, 7.019, 15.958], [9.679, 5.385, 23.083], [5.681, 5.384, 21.482], [5.723, 0.133, 23.448], [0.212, 1.882, 19.419], [1.581, 3.582, 19.841], [8.531, 7.136, 23.509], [3.152, 4.047, 16.082], [8.534, 0.142, 23.509], [1.57, 0.179, 19.823], [8.532, 3.634, 23.504], [4.429, 8.881, 23.073], [0.136, 8.885, 19.432], [0.43, 8.879, 21.497], [4.03, 8.966, 17.726], [8.062, 3.399, 18.072], [5.662, 3.235, 14.821], [0.474, 3.637, 23.447], [6.841, 7.15, 19.817], [4.403, 6.9, 19.087], [9.308, 8.874, 17.877], [2.958, 8.882, 21.685], [1.593, 7.223, 19.849], [9.282, 1.807, 18.021], [2.692, 7.329, 18.035], [8.21, 1.886, 21.685], [0.474, 0.135, 23.447], [7.096, 7.136, 21.976], [6.754, 1.8, 17.762], [3.282, 7.133, 23.5], [9.681, 8.885, 23.084], [5.69, 5.367, 19.416], [8.209, 8.888, 21.698], [2.955, 5.384, 21.684], [8.175, 0.069, 18.112], [0.437, 1.884, 21.492], [4.292, 0.115, 19.567], [1.487, 1.885, 17.866], [0.429, 5.388, 21.495], [2.961, 1.882, 21.69], [5.723, 3.64, 23.448], [5.412, 1.828, 19.289], [3.283, 0.132, 23.504], [5.437, 8.892, 19.311], [5.158, 0.402, 14.865], [4.39, 3.842, 19.168], [8.468, 3.53, 16.107], [7.097, 0.136, 21.981], [1.96, 5.395, 18.082], [8.208, 5.387, 21.694], [5.722, 7.13, 23.443], [8.128, 7.24, 18.077], [7.094, 3.637, 21.975], [2.778, 0.172, 18.057], [4.429, 1.884, 23.08], [6.79, 0.125, 19.784], [5.683, 1.89, 21.497], [7.01, 5.315, 17.83], [0.473, 7.136, 23.457], [5.684, 8.88, 21.49], [1.845, 3.633, 21.975], [1.846, 0.132, 21.976], [6.208, 6.707, 10.263], [4.818, 6.227, 14.535], [6.554, 5.839, 12.627], [4.194, 8.951, 15.256], [1.838, 6.644, 11.149], [9.656, 0.838, 13.169], [9.546, 0.092, 19.7], [3.418, 2.018, 14.655], [2.786, 7.062, 16.066], [3.074, 5.564, 15.093], [9.935, 3.534, 14.883], [6.953, 4.974, 14.985], [0.75, 2.372, 15.078], [2.532, 0.08, 15.964], [10.358, 6.793, 12.706], [9.523, 7.045, 19.623], [7.096, 1.425, 14.879], [0.187, 0.042, 15.133], [8.587, 0.184, 16.093], [4.017, 1.821, 17.743]]}, "run_times": ["melt and quench of 2 cells with the learned potential PET-MAD, 64 runs (164 atoms): 2,234 to 7,259 s each on 4 vCPUs (AMD EPYC, Intel Xeon).", "r²SCAN relaxation, 128 runs (164 atoms): 120 to 1,363 s each on 16 vCPUs (AMD EPYC, Intel Xeon).", "HSE06 single point, 4 runs (164 atoms): 431 to 812 s each on 16 vCPUs (AMD EPYC, Intel Xeon)."]}